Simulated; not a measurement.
{"material": "Pm-3n W(100) on Cmc2₁ WP₂(010)", "family": "joints between two conductors", "design": {"substrate": "WP2", "film": "W Pm-3n", "fit": 1}, "method": "One abrupt interface between two stoichiometric slabs in vacuum, at 0 K, with the film strained to the substrate. Indices are on the axes of each space group's standard setting. Each crystal was relaxed beforehand in r²SCAN+rVV10 in VASP. The learned potential PET-MAD ranked its faces and endings, and with D3 chose the arrangement, and but for magnetic metals and some other magnets set the film's thinning and inner displacements and each slab's far face, which DFT holds as they are. r²SCAN+rVV10 in our DFT code (PAW, 480 eV, dipole correction) relaxed up to 6 Å on each side of the interface, and the same atoms of each slab alone, for up to three pairs of endings. The values are those of the pair with the highest work of separation less the cost of its two cuts, which is the potential's less what the bare slabs gain in DFT.", "check_against_measurements": {"summary": "The works were compared with published values for 30 pairs. The 6 pairs of solid elements, whose values rest on estimated surface energies, were 0.27 J/m² off (root mean square), but the 24 of a metal on a carbide, nitride or boride, mostly measured as liquid drops and then raised by 28% (the median by which the solid metals' calculated surface energies exceed their liquids' measured surface tensions), were 1.3 J/m² too high on average, and their differences hardly beat predicting none (1.15 against 1.26 J/m²). The work functions of 41 faces, nearly all of elements, were 0.31 eV off, and 0.11 eV too low on average. Works between other compounds, and the distance, are unchecked. About a fifth of the library was added after this comparison: most of its magnets, ordered alloys and semimetals, every crystal of over 24 atoms, and those with Pr, Nd or a noble gas.", "properties": {"work of separation": {"bar": "missed, with an error in a change of 1.18 J/m², against a bar of 0.45 and 1.44 for predicting no change", "least_change_taken_as_resolved": "1.45 J/m²"}, "contact potential": {"bar": "missed, with an error in a change of 0.41 eV, against a bar of 0.30 and 0.82 for predicting no change", "least_change_taken_as_resolved": "0.45 eV"}}}, "warnings": ["Nothing tests how far the two crystals would react in time, or whether this interface could be grown. Other faces, endings or oxygen contents can give very different values."], "substrate": {"formula": "WP2", "space_group": "Cmc2_1", "lattice_lengths_A": [3.172, 11.144, 4.972], "face": "(010)", "cells_in_the_ending": 1, "outer_planes_before_relaxing": "P, WP at 1.3 Å", "on_the_relaxed_bare_face": "each element's outermost atom lies at a depth of 0.0 Å for P and 1.4 Å for W", "bare_work_function_eV": 5.06}, "film": {"formula": "W", "space_group": "Pm-3n", "lattice_lengths_A": [5.037, 5.037, 5.037], "face": "(100)", "cells_in_the_ending": 1, "outer_planes_before_relaxing": "W, W₃ at 1.3 Å, W at 2.5 Å", "note": "The lattice lengths are the unstrained crystal's, and the bare levels the strained film's.", "bare_work_function_eV": 4.38}, "fit": "3 cells of W(100) on 5 of WP₂(010), with [010] along [001], in 78.8 Å² and 150 atoms; the film is strained by +4.9% and −1.3% in the plane and −0.7% along its normal", "values": {"work_of_separation_J_per_m2": 3.7, "shortest_distance_across_A": 2.33, "contact_potential_eV": -0.68}, "standard_errors": {"work_of_separation_J_per_m2": 0.02, "contact_potential_eV": 0.32, "shortest_distance_across_A": 0.01}, "definitions": {"work_of_separation_J_per_m2": "The energy to part the interface into two relaxed slabs, with the film still strained.", "shortest_distance_across_A": "The shortest distance between an atom of the substrate and one of the film.", "contact_potential_eV": "The film's work function less the substrate's, on the bare faces that join.", "standard_errors": "Rough allowances for tied endings, a field in a slab, charge in r²SCAN's bands or a semimetal's gap on the k-mesh. They aren't statistical, and leave out the method's own error."}, "search": ["the learned potential PET-MAD, with D3's dispersion, relaxed 32 placings of 2 pairs of endings, and has a work of separation of 3.94 J/m² for this one", "WP₂ ends, before relaxing and in one cell of its face, in P, WP at 1.3 Å", "W ends, before relaxing and in one cell of its face, in W, W₃ at 1.3 Å, W at 2.5 Å"], "other_endings": ["in the same DFT with W ending in W₃, W at 1.3 Å, W₃ at 2.5 Å, which ranks 0.03 J/m² behind: contact potential −0.05 eV and work of separation 3.67 J/m², with a bare work function of 5.02 eV for W and W–P nearest across (its joined cell's furthest atom, of P, moved 0.75 Å)", "another pair of endings ties with the first, in this ranking or in the potential's alone, so its values could have come first"], "bonding": "shortest distance across 2.33 Å (W–P, the film's atom first); contacts within 1.17 times their covalent radii and 0.7 Å of both atoms' shortest: W–P 27.9 per nm² at 2.33–2.84 Å, W–W 6.3 per nm² at 2.80–3.36 Å", "structure": {"cell_A": [[0.0, 4.972, 0.0], [-15.858, 0.0, 0.0], [0.0, 0.0, 40.96]], "symbols": "P W P P W P P W P P W P P W P P W P P W P P W P P W P P W P P W P P W P P W P P W P P W P P W P P W P P W P P W P P W P P W P P W P P W P P W P P W P P W P P W P P W P P W P P W P W W W W W W W W W W W W W W W W W W W W W W W W W W W W W W W W W W W W W W W W W W W W W W W W W W W W W W W W W W W W", "substrate_atoms": 90, "positions_from_the_learned_potential_A": [[-11.1, 3.79, 6.67], [-12.68, 2.5, 8.08], [-11.1, 0.56, 8.04], [-11.1, 3.08, 9.81], [-9.51, 4.97, 9.97], [-11.1, 1.46, 11.21], [-9.51, 3.98, 12.3], [-11.1, 2.48, 13.5], [-9.51, 0.58, 13.76], [-9.51, 3.07, 15.31], [-11.1, 4.97, 15.58], [-9.51, 1.49, 16.78], [-11.1, 3.95, 17.87], [-12.71, 2.49, 19.11], [-11.1, 0.59, 19.3], [-11.1, 3.12, 20.91], [-9.47, 4.96, 21.06], [-11.11, 1.22, 22.3], [-7.93, 3.79, 6.67], [-9.51, 2.5, 8.08], [-7.93, 0.56, 8.04], [-7.92, 3.08, 9.81], [-6.34, 4.97, 9.97], [-7.93, 1.46, 11.21], [-6.34, 3.98, 12.3], [-7.93, 2.48, 13.5], [-6.34, 0.58, 13.76], [-6.34, 3.07, 15.31], [-7.93, 4.97, 15.58], [-6.34, 1.49, 16.78], [-7.94, 3.95, 17.86], [-9.5, 2.49, 19.11], [-7.93, 0.59, 19.27], [-7.89, 3.1, 21.01], [-6.33, 0.01, 21.08], [-7.91, 1.4, 22.47], [-4.75, 3.79, 6.67], [-6.34, 2.5, 8.08], [-4.75, 0.56, 8.04], [-4.75, 3.08, 9.81], [-3.17, 4.97, 9.97], [-4.76, 1.46, 11.21], [-3.17, 3.98, 12.3], [-4.76, 2.48, 13.5], [-3.17, 0.58, 13.76], [-3.17, 3.07, 15.31], [-4.76, 4.97, 15.58], [-3.17, 1.49, 16.78], [-4.76, 3.94, 17.85], [-6.37, 2.5, 19.08], [-4.79, 0.58, 19.29], [-4.79, 3.08, 20.84], [-3.17, 4.93, 21.04], [-4.52, 1.22, 22.53], [-1.58, 3.79, 6.67], [-3.17, 2.5, 8.08], [-1.58, 0.56, 8.04], [-1.58, 3.08, 9.81], [-15.85, 4.97, 9.97], [-1.58, 1.46, 11.21], [-0.0, 3.98, 12.3], [-1.59, 2.48, 13.5], [-0.0, 0.58, 13.76], [-0.0, 3.07, 15.31], [-1.59, 4.97, 15.58], [-0.0, 1.49, 16.78], [-1.58, 3.94, 17.85], [-3.17, 2.46, 19.09], [-1.56, 0.58, 19.29], [-1.55, 3.08, 20.84], [-0.01, 0.01, 21.08], [-1.82, 1.22, 22.52], [-14.27, 3.79, 6.67], [-15.85, 2.5, 8.08], [-14.27, 0.56, 8.04], [-14.27, 3.08, 9.81], [-12.68, 4.97, 9.97], [-14.27, 1.46, 11.21], [-12.69, 3.98, 12.3], [-14.27, 2.48, 13.5], [-12.69, 0.58, 13.76], [-12.69, 3.07, 15.31], [-14.27, 4.97, 15.58], [-12.69, 1.49, 16.78], [-14.27, 3.95, 17.85], [-15.84, 2.5, 19.08], [-14.28, 0.59, 19.27], [-14.31, 3.1, 21.0], [-12.74, 4.96, 21.06], [-14.3, 1.4, 22.47], [-0.53, 1.15, 34.29], [-3.17, 4.87, 34.2], [-3.17, 2.38, 34.2], [-0.53, 3.63, 33.38], [-3.17, 3.63, 31.9], [-1.84, 1.14, 31.89], [-15.08, 1.14, 31.9], [-0.53, 3.63, 30.75], [-0.53, 1.14, 29.45], [-3.18, 4.87, 29.44], [-3.18, 2.39, 29.45], [-0.53, 3.62, 28.17], [-3.17, 3.63, 26.95], [-1.83, 1.12, 26.91], [-15.08, 1.14, 26.94], [-0.46, 3.61, 25.61], [-0.3, 1.09, 24.3], [-3.17, 4.83, 24.47], [-3.17, 2.33, 24.61], [-1.2, 3.55, 23.14], [-11.1, 1.15, 34.29], [-13.75, 4.87, 34.2], [-13.74, 2.38, 34.2], [-11.1, 3.63, 33.38], [-13.75, 3.63, 31.9], [-12.41, 1.14, 31.89], [-9.79, 1.14, 31.9], [-11.1, 3.63, 30.75], [-11.1, 1.14, 29.45], [-13.75, 4.87, 29.44], [-13.75, 2.39, 29.45], [-11.11, 3.64, 28.25], [-13.74, 3.67, 27.0], [-12.43, 1.17, 27.05], [-9.78, 1.17, 27.05], [-11.1, 3.68, 25.79], [-11.1, 1.21, 24.63], [-13.55, 4.84, 24.52], [-13.61, 2.39, 24.66], [-11.1, 3.64, 23.27], [-5.81, 1.15, 34.29], [-8.46, 4.87, 34.2], [-8.45, 2.38, 34.2], [-5.81, 3.63, 33.38], [-8.46, 3.63, 31.9], [-7.13, 1.14, 31.89], [-4.51, 1.14, 31.9], [-5.82, 3.63, 30.75], [-5.82, 1.14, 29.45], [-8.46, 4.87, 29.44], [-8.47, 2.39, 29.45], [-5.82, 3.62, 28.17], [-8.47, 3.67, 27.0], [-7.13, 1.14, 26.94], [-4.52, 1.13, 26.91], [-5.89, 3.61, 25.61], [-6.05, 1.1, 24.29], [-8.66, 4.84, 24.52], [-8.6, 2.38, 24.66], [-5.15, 3.55, 23.14]], "relaxed_positions_A": [[-11.1, 3.79, 6.67], [-12.68, 2.5, 8.08], [-11.1, 0.56, 8.04], [-11.1, 3.08, 9.81], [-9.51, 4.97, 9.97], [-11.1, 1.46, 11.21], [-9.51, 3.98, 12.3], [-11.1, 2.48, 13.5], [-9.51, 0.58, 13.76], [-9.51, 3.07, 15.31], [-11.1, 4.97, 15.58], [-9.51, 1.49, 16.78], [-11.1, 3.96, 17.87], [-12.7, 2.48, 19.11], [-11.1, 0.58, 19.31], [-11.1, 3.11, 20.93], [-9.48, 4.95, 21.09], [-11.1, 1.28, 22.3], [-7.93, 3.79, 6.67], [-9.51, 2.5, 8.08], [-7.93, 0.56, 8.04], [-7.92, 3.08, 9.81], [-6.34, 4.97, 9.97], [-7.93, 1.46, 11.21], [-6.34, 3.98, 12.3], [-7.93, 2.48, 13.5], [-6.34, 0.58, 13.76], [-6.34, 3.07, 15.31], [-7.93, 4.97, 15.58], [-6.34, 1.49, 16.78], [-7.94, 3.96, 17.86], [-9.5, 2.48, 19.11], [-7.93, 0.59, 19.3], [-7.87, 3.06, 20.99], [-6.32, 0.01, 21.09], [-7.91, 1.41, 22.47], [-4.75, 3.79, 6.67], [-6.34, 2.5, 8.08], [-4.75, 0.56, 8.04], [-4.75, 3.08, 9.81], [-3.17, 4.97, 9.97], [-4.76, 1.46, 11.21], [-3.17, 3.98, 12.3], [-4.76, 2.48, 13.5], [-3.17, 0.58, 13.76], [-3.17, 3.07, 15.31], [-4.76, 4.97, 15.58], [-3.17, 1.49, 16.78], [-4.74, 3.95, 17.86], [-6.36, 2.49, 19.08], [-4.77, 0.57, 19.31], [-4.82, 3.05, 20.88], [-3.17, 4.91, 21.1], [-4.5, 1.23, 22.59], [-1.58, 3.79, 6.67], [-3.17, 2.5, 8.08], [-1.58, 0.56, 8.04], [-1.58, 3.08, 9.81], [-15.85, 4.97, 9.97], [-1.58, 1.46, 11.21], [0.0, 3.98, 12.3], [-1.59, 2.48, 13.5], [0.0, 0.58, 13.76], [0.0, 3.07, 15.31], [-1.59, 4.97, 15.58], [0.0, 1.49, 16.78], [-1.6, 3.95, 17.86], [-3.17, 2.45, 19.1], [-1.57, 0.57, 19.31], [-1.52, 3.05, 20.88], [-0.02, 0.01, 21.09], [-1.84, 1.23, 22.59], [-14.27, 3.79, 6.67], [-15.85, 2.5, 8.08], [-14.27, 0.56, 8.04], [-14.27, 3.08, 9.81], [-12.68, 4.97, 9.97], [-14.27, 1.46, 11.21], [-12.69, 3.98, 12.3], [-14.27, 2.48, 13.5], [-12.69, 0.58, 13.76], [-12.69, 3.07, 15.31], [-14.27, 4.97, 15.58], [-12.69, 1.49, 16.78], [-14.26, 3.96, 17.86], [-15.85, 2.49, 19.08], [-14.27, 0.59, 19.3], [-14.33, 3.06, 20.99], [-12.72, 4.95, 21.09], [-14.29, 1.41, 22.47], [-0.52, 1.06, 34.33], [-3.17, 4.78, 34.24], [-3.16, 2.3, 34.23], [-0.52, 3.54, 33.41], [-3.17, 3.54, 31.94], [-1.83, 1.06, 31.93], [-15.07, 1.06, 31.93], [-0.53, 3.54, 30.79], [-0.53, 1.06, 29.48], [-3.17, 4.79, 29.48], [-3.17, 2.3, 29.48], [-0.52, 3.54, 28.23], [-3.17, 3.54, 26.96], [-1.82, 1.04, 26.94], [-15.09, 1.06, 26.98], [-0.51, 3.51, 25.68], [-0.3, 0.99, 24.32], [-3.17, 4.76, 24.46], [-3.17, 2.27, 24.62], [-1.16, 3.51, 23.19], [-11.09, 1.06, 34.33], [-13.74, 4.78, 34.24], [-13.73, 2.3, 34.23], [-11.1, 3.54, 33.41], [-13.74, 3.54, 31.94], [-12.41, 1.06, 31.93], [-9.79, 1.06, 31.93], [-11.1, 3.54, 30.79], [-11.1, 1.06, 29.48], [-13.74, 4.79, 29.48], [-13.75, 2.3, 29.48], [-11.1, 3.56, 28.29], [-13.75, 3.58, 27.01], [-12.45, 1.09, 27.07], [-9.76, 1.09, 27.07], [-11.1, 3.6, 25.81], [-11.1, 1.17, 24.64], [-13.57, 4.76, 24.51], [-13.6, 2.29, 24.67], [-11.1, 3.7, 23.32], [-5.81, 1.06, 34.33], [-8.46, 4.78, 34.24], [-8.45, 2.3, 34.23], [-5.81, 3.54, 33.41], [-8.45, 3.54, 31.94], [-7.12, 1.06, 31.93], [-4.5, 1.06, 31.93], [-5.81, 3.54, 30.79], [-5.81, 1.06, 29.48], [-8.46, 4.79, 29.48], [-8.46, 2.3, 29.48], [-5.82, 3.54, 28.23], [-8.45, 3.58, 27.01], [-7.11, 1.06, 26.98], [-4.52, 1.04, 26.94], [-5.84, 3.51, 25.68], [-6.04, 0.99, 24.32], [-8.63, 4.76, 24.51], [-8.6, 2.29, 24.67], [-5.19, 3.51, 23.19]], "largest_force_eV_per_A": 0.061}, "run_times": ["structure search with the learned potential PET-MAD and D3 (150 atoms): 343 s on 16 vCPUs (AMD EPYC).", "r²SCAN+rVV10 relaxation of a slab in our DFT code, 5 runs (60 to 150 atoms): 80 to 1,258 s each on 16 vCPUs (AMD EPYC, Intel Xeon).", "r²SCAN+rVV10 single point of a slab in our DFT code, 5 runs (60 to 150 atoms): 63 to 410 s each on 16 vCPUs (Intel Xeon)."]}